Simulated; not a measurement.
{"film": "amorphous In–Ga–Zn oxide (In:Ga:Zn = 3:2:1)", "defect": "one N in place of an O", "series": "N atoms in place of O in amorphous In–Ga–Zn oxide (In:Ga:Zn = 3:2:1), from site to site", "method": "Plane-wave PAW DFT in our DFT code, at the one k-point (¼, ¼, ¼) and at the film's own fixed lattice. r²SCAN found the structures, with the middle of a smooth cutoff at 330 eV in the searches and then at 540 eV. HSE06, DD-PBE0 and HISS are single points at those structures, at 510 eV. DD-PBE0 has 1/ε∞ = 0.267 of exact exchange, by the film's calculated ε∞, and HISS is a double range-separated hybrid. An even number of electrons was relaxed without spin, and then tested for a lower magnetic state in r²SCAN, but not in the hybrids. \"HSE06, relaxed\" is no single point, but has each structure converged again in HSE06. At each charge DFT relaxed starting structures about the site. Where a first round of those gave a form of the wanted sort, with an even number of electrons, a learned potential proposed more. The lowest form of that sort was taken, which needn't be the lowest in the cell. Where hops were searched, it then settled, step by step, into any lower minimum that it reaches with its charge kept, either over less than 0.2 eV or, if that minimum is no hop away, by a way no higher than its lowest hop. The film wasn't annealed about it. At −1 it's the ion N³⁻ at the chosen O's site, or within 2.5 Å of it. At 0 that N has one hole, and at +1 it's bonded to a neighbouring O, wherever the two then lie. A lone N with two holes, or one that is bonded to several O, wasn't searched. A single hole counts as trapped if two atoms have at least 0.45 of its spin in r²SCAN, by Hirshfeld's moments. r²SCAN tends to spread a hole, and to distort the film too little about it. It may find none where a hybrid would, and the hybrids' single points may bind one too weakly. That, or a missed form, would make the correlation energy U too low. A formation energy has the Fermi level at the same method's conduction edge, counts N from ½N₂ and O from ½O₂ at rest, and has Kumagai and Oba's correction for a charge's images. A level (q/q′) is the Fermi level at which those charges' lowest forms tie. Unless they say otherwise, levels are counted from the same method's conduction edge in the perfect cell, with its atoms at rest, so a positive one is in the band. The valence edge is that cell's highest filled level, and a level under it means that the holes would rather be in the band. Two charges' forms may lie at different places, and what is calculated from both then includes the energy of that move. The edges are from a 2×2×2 mesh through Γ. Electrons that spread over more than a quarter of the atoms are the band's, and give no value. Atoms' charges and spins, lengths and harmonic wavenumbers are r²SCAN's, the last with all but the defect's own atoms held. A free energy adds the ideal gases, those atoms' modes and an O₂'s spin states, less the chosen O's three modes for each O of the film that those atoms include or replace, and no other change in the film's vibrations or edges. To see whether the glass itself had relaxed, each of r²SCAN's forms was undone and relaxed, which can miss a gain. A form one hop away wasn't, and may include one. It's the end of a hop that was recorded, and others may end lower. In, Ga and Zn count as bonded to O, F or N within 2.65, 2.35 and 2.5 Å, and to Cl within 0.35 more. Two anions are bonded within 2.1 Å, or 2.3 with Cl. A metal's count of O leaves out an added O₂. Its bond to O is broken or made if it passes that length by 0.15 Å on both sides. Coordinates are in Å from the middle of the defect's anions, or from the O that has most of a lone hole, as are a form's distances to the chosen site and to other forms. The film's change leaves out any atom that is added or taken out, with its bonds.", "film's_making": "The film is modelled by 8 cubic, periodic and stoichiometric cells of 174 atoms, with no surface and no hydrogen of their own. A learned potential cooled each from a melt, at 10 K/ps from 1,900 to 700 K, at no pressure. r²SCAN relaxed the cells to zero pressure, though a cube keeps a shear stress of about 1 GPa, and aged them: it put a vacancy (neutral, and +2) or a proton at each O, or a hydride beside each metal atom, relaxed, undid that and relaxed again, and kept any form that was over 0.04 eV lower with no O–O or metal–metal bond. A wider search can still find lower ones. A sputtered or ALD film isn't made so, and its structure may differ.", "known_errors": "At 30 sites of ten such defects in three compositions, r²SCAN's search was repeated with up to twice the starts and other random shakes. Of their 55 forms, 51 kept their energy within 0.05 eV. The other four differed by 0.3 to 0.5 eV (20 to 35% of r²SCAN's mean gap), two each way, so a search can miss a lower form. In cells four times as large, relaxed again in r²SCAN at the lower cutoff and with no new search, 55 formation energies moved by 0.13 eV, and 39 levels by 0.12 (root mean squares; both about 9% of that gap). Those of charged added O, of two holes and of two trapped electrons moved by up to 0.5. At the same structures, 16 r²SCAN levels differed in VASP by 0.04 eV, and 47 formation energies by 0.08 (root mean squares; 3 and 6% of that gap). From each method's conduction edge, 27 two-electron levels of added O, and of N, F or Cl in an O's place, lay on average 0.60 eV higher in r²SCAN than in the RPA with G₀W₀'s edge, and 0.42 higher in HSE06 (20 and 14% of G₀W₀'s gap). DD-PBE0's and HISS's differed from the RPA's by 2 and 4% of it (root mean squares).", "lab_check": "No energy or level of this defect in an amorphous film was compared with a measurement, so those and their trends with composition are unchecked. In crystals, the enthalpies of making Zn₃N₂, GaN and InN from their metals' oxides and N₂, with O₂ given off, were compared with measured ones, at 298 K and with r²SCAN's harmonic modes. HSE06's were 8% too low (0.39 eV for each N; a root mean square), which misses our bar of 0.2 eV, DD-PBE0's 8%, r²SCAN's 6% and HISS's 3%. HSE06's changes between metals were off by 22% of the measured changes, within our bar of 50%. In crystalline ZnO, the (0/−1) level's depth under the conduction edge was compared with a measured optical threshold. HSE06's was 45% too shallow (0.95 eV), which misses our bar of 0.3 eV, r²SCAN's 72%, DD-PBE0's 30% and HISS's 27%, though a threshold can overstate a level's depth. There HSE06 puts most of the neutral form's hole on N, as is observed. The level's change between oxides is unchecked. HSE06's gap of amorphous InGaZnO₄ is 21% under measured ones, and DD-PBE0's and HISS's are 8 to 9% over.", "cell": {"atoms": "In36 Ga24 Zn12 O102", "side_Å": 12.98, "film's_density_g/cm³": 6.15}, "site": "cell 5, site 73 (In2Ga), an O that was chosen at random, apart from its cell's others", "that_O_in_the_perfect_film": {"its_metals_(and_how_many_O_each_has)": "Ga at 1.84 Å (4 O), In at 2.08 Å (6 O), In at 2.11 Å (6 O)", "Bader_charge_e": -1.32, "electron's_potential_energy_over_the_mean_at_O_eV": 0.19, "atoms_within_3.5_Å_of_it_xyz": "O 0.00 0.00 0.00; Ga 1.03 -1.15 -1.00; In 0.24 1.59 -1.32; In -0.74 0.05 1.98; O -2.56 -0.19 0.88; O 1.93 0.16 -1.97; O 1.76 -2.27 0.22; O 1.89 2.23 -0.01; O -0.05 -1.99 -2.21; O 1.39 -0.39 2.71; O -0.60 -2.13 2.24; O -0.81 0.73 -3.02; Ga 1.24 -2.15 2.03; O -1.70 2.47 -1.35; Ga -1.52 -0.97 -2.80; O 0.10 2.18 2.56"}, "cell's_gap_eV": {"r²SCAN": 1.36, "HSE06": 2.47, "DD-PBE0": 3.33, "HISS": 3.4, "HSE06, relaxed": 2.52}, "calculated_static_permittivity_in_the_correction": 14.0, "charges": [{"charge": "+1", "starting_structures": "42", "it_is": "N bonded to an O", "bonds": ["O–N at 1.522 Å"], "its_anions": [{"atom": "O", "its_metals_(and_how_many_O_each_has)": "Zn at 2.14 Å (4 O), In at 2.31 Å (6 O), In at 2.55 Å (5 O)", "Bader_charge_e": -0.88}, {"atom": "N", "its_metals_(and_how_many_O_each_has)": "Ga at 1.96 Å (3 O), In at 2.11 Å (5 O), In at 2.18 Å (5 O)", "Bader_charge_e": -0.95}], "from_the_chosen_site_Å": 1.16, "film's_change": {"furthest_move": "O by 1.00 Å", "move_over_0.5_Å": "3 O", "bonds_broken": "2 In–O and 2 Ga–O", "bonds_made": "2 In–O and 1 Ga–O"}, "atoms_within_3.5_Å_xyz": "O -0.75 -0.11 0.00; N 0.75 0.11 0.00; In 0.65 0.16 2.11; Ga 1.93 -1.11 -1.01; In 1.39 1.66 -1.39; Zn -1.61 -2.06 -0.16; In -1.82 1.92 -0.26; Ga -0.49 -0.90 -2.91; O 0.61 -2.03 2.25; O 0.95 -1.94 -2.30; O -0.45 2.77 -1.48; O 0.17 0.83 -3.05; O -1.83 -1.67 -2.01", "its_own_atoms'_wavenumbers_cm⁻¹": [812, 628, 522, 342, 304, 186], "highest_filled_Kohn–Sham_level,_where_it's_over_the_valence_edge_and_lies_at_the_defect,_from_the_conduction_edge_eV": {"HSE06, relaxed": -2.27}, "formation_energy_eV": {"r²SCAN": 5.04, "HSE06": 5.13, "DD-PBE0": 5.53, "HISS": 5.79, "HSE06, relaxed": 5.15}, "of_which_the_images'_correction_in_r²SCAN_eV": 0.08, "to_add_for_a_free_energy_eV": {"against": "1 bar of N₂ and 0.2 bar of O₂", "100 °C": -0.08}}, {"charge": "0", "starting_structures": "7, of which 1 shared their charge with a band, or had no bond to hold it", "its_anions": [{"atom": "N", "its_metals_(and_how_many_O_each_has)": "Ga at 1.90 Å (3 O), In at 2.11 Å (5 O), In at 2.13 Å (5 O)", "Bader_charge_e": -1.17, "spin": 0.77}], "atoms_with_at_least_0.1_of_the_hole's_spin": [{"atom": "N", "its_metals_(and_how_many_O_each_has)": "Ga at 1.90 Å (3 O), In at 2.11 Å (5 O), In at 2.13 Å (5 O)", "Bader_charge_e": -1.17, "spin": 0.77, "is_the_defect's_own_atom": true}], "from_the_chosen_site_Å": 0.1, "film's_change": {"furthest_move": "O by 0.56 Å", "move_over_0.5_Å": "1 O", "bonds_broken": "1 In–O and 1 Ga–O", "bonds_made": "1 Ga–O"}, "atoms_within_3.5_Å_xyz": "N 0.00 0.00 0.00; Ga 0.97 -1.24 -1.07; In 0.24 1.54 -1.42; In -0.71 -0.03 2.00; O -2.50 -0.29 0.80; O 1.95 0.02 -2.06; O 1.93 2.14 -0.10; O 1.79 -2.33 0.14; O 1.43 -0.48 2.66; O -0.11 -2.08 -2.28; O -0.59 -2.21 2.23; Ga 1.25 -2.24 1.96; O -0.88 0.67 -3.06; O -1.68 2.49 -1.43; O 0.15 2.14 2.54; Ga -1.56 -1.05 -2.87; In -2.99 1.69 -0.11; In 2.15 1.72 2.10", "formation_energy_eV": {"r²SCAN": 4.55, "HSE06": 4.61, "DD-PBE0": 4.62, "HISS": 4.71, "HSE06, relaxed": 4.61}}, {"charge": "−1", "starting_structures": "25", "it_is": "a nitride ion", "its_anions": [{"atom": "N", "its_metals_(and_how_many_O_each_has)": "Ga at 1.85 Å (3 O), In at 2.05 Å (5 O), In at 2.08 Å (5 O)", "Bader_charge_e": -1.59}], "from_the_chosen_site_Å": 0.31, "film's_change": {"furthest_move": "O by 0.58 Å", "move_over_0.5_Å": "3 O", "bonds_broken": "2 In–O, 1 Ga–O and 1 Zn–O", "bonds_made": "1 In–O and 1 Ga–O"}, "atoms_within_3.5_Å_xyz": "N 0.00 0.00 0.00; Ga 1.14 -1.17 -0.87; In 0.52 1.54 -1.24; In -0.43 -0.12 2.03; O -2.35 -0.49 1.09; In -2.53 1.38 0.03; O 2.22 -0.02 -1.94; O 0.16 -2.08 -2.17; O 2.04 -2.31 0.26; O -0.66 0.70 -2.96; O 2.27 2.16 0.00; Ga -1.30 -1.03 -2.67; O -1.43 2.51 -1.28; O 1.68 -0.54 2.77; O -0.32 -2.31 2.36; Zn -2.54 -2.23 0.20; O 0.47 2.16 2.63; Ga 1.51 -2.30 2.08", "its_own_atoms'_wavenumbers_cm⁻¹": [762, 597, 274], "highest_filled_Kohn–Sham_level,_where_it's_over_the_valence_edge_and_lies_at_the_defect,_from_the_conduction_edge_eV": {"r²SCAN": -0.37, "HSE06": -1.19, "DD-PBE0": -2.01, "HISS": -1.96, "HSE06, relaxed": -1.15}, "formation_energy_eV": {"r²SCAN": 4.58, "HSE06": 4.41, "DD-PBE0": 4.07, "HISS": 4.25, "HSE06, relaxed": 4.36}, "of_which_the_images'_correction_in_r²SCAN_eV": 0.09, "to_add_for_a_free_energy_eV": {"against": "1 bar of N₂ and 0.2 bar of O₂", "100 °C": -0.06}}], "between_the_charges'_forms_in_r²SCAN_Å": {"+1 and 0": 1.2, "+1 and −1": 0.9, "0 and −1": 0.3}, "levels_from_the_conduction_edge_eV": {"(+1/−1)": {"r²SCAN": -0.23, "HSE06": -0.36, "DD-PBE0": -0.73, "HISS": -0.77, "HSE06, relaxed": -0.4}, "(+1/0)": {"r²SCAN": -0.49, "HSE06": -0.52, "DD-PBE0": -0.92, "HISS": -1.08, "HSE06, relaxed": -0.54}, "(0/−1)": {"r²SCAN": 0.03, "HSE06": -0.2, "DD-PBE0": -0.55, "HISS": -0.47, "HSE06, relaxed": -0.25}}, "those_levels_over_the_valence_edge_eV": {"(+1/−1)": {"r²SCAN": 1.14, "HSE06": 2.1, "DD-PBE0": 2.59, "HISS": 2.63, "HSE06, relaxed": 2.13}, "(+1/0)": {"r²SCAN": 0.88, "HSE06": 1.94, "DD-PBE0": 2.41, "HISS": 2.32, "HSE06, relaxed": 1.98}, "(0/−1)": {"r²SCAN": 1.4, "HSE06": 2.26, "DD-PBE0": 2.77, "HISS": 2.93, "HSE06, relaxed": 2.27}}, "correlation_energy_U,_the_second_electron's_level_less_the_first's_eV": {"r²SCAN": 0.52, "HSE06": 0.32, "DD-PBE0": 0.36, "HISS": 0.61, "HSE06, relaxed": 0.29}, "stablest_of_these_charges_at_the_conduction_edge,_before_any_hop": {"r²SCAN": "0", "HSE06": "−1", "DD-PBE0": "−1", "HISS": "−1", "HSE06, relaxed": "−1"}, "those_methods_agree_on_it": false, "formation_energy_of_this_site's_bare_vacancy,_before_any_settling_elsewhere,_by_charge_eV": {"+2": {"r²SCAN": 2.71, "HSE06": 2.82, "DD-PBE0": 3.59, "HISS": 3.87, "HSE06, relaxed": 2.83}, "0": {"r²SCAN": 3.65, "HSE06": 3.45, "DD-PBE0": 3.51, "HISS": 3.95, "HSE06, relaxed": 3.43}}, "energy_of_filling_it_from_½N₂,_with_electrons_at_the_conduction_edge_eV": {"from charge 0 to −1": {"r²SCAN": 0.94, "HSE06": 0.96, "DD-PBE0": 0.56, "HISS": 0.29, "HSE06, relaxed": 0.93}, "from charge +2 to −1": {"r²SCAN": 1.87, "HSE06": 1.59, "DD-PBE0": 0.48, "HISS": 0.38, "HSE06, relaxed": 1.53}}, "note_on_the_runs": "A run of rough relaxations has up to four, with the time of all and the steps of the longest.", "run_times": ["rough r²SCAN relaxations of a search, in our DFT code, 30 runs (174 atoms): 57 to 1,724 s each on 4 vCPUs (AMD EPYC, Intel Xeon).", "relaxations with a learned potential, and not DFT, 2 runs (174 atoms): 5 s each on one shared H100.", "r²SCAN relaxation and single point, in our DFT code, 7 runs (174 atoms): 168 to 393 s each on 8 vCPUs (AMD EPYC).", "single points in HSE06, DD-PBE0, HISS, with the search for lower states, in our DFT code, 4 runs (174 atoms): 41 to 94 s each on one H100.", "HSE06 relaxation and single point, in our DFT code, 4 runs (174 atoms): 25 to 43 s each on one H100.", "r²SCAN force constants by finite differences, in our DFT code, 3 runs (174 atoms): 215 to 479 s each on 8 vCPUs (AMD EPYC).", "the molecule N₂ in each method, with its modes, in our DFT code (2 atoms): 489 s on 8 vCPUs (Intel Xeon).", "the molecule O₂ in each method, in our DFT code (2 atoms): 291 s on 8 vCPUs (AMD EPYC).", "single points in r²SCAN, HSE06, DD-PBE0, HISS, with the search for lower states, in our DFT code (174 atoms): 139 s on one H100.", "single points in HSE06, with the search for lower states, in our DFT code (174 atoms): 41 s on one H100."]}